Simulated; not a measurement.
{"formula": "CaAs2", "space_group": "P2_1/m", "property": "lattice thermal conductivity", "of": {"temperature_K": 300}, "method": {"name": "the phonons' Boltzmann equation with three-phonon, four-phonon and isotope scattering but none by electrons, and wave-like tunnelling between branches, on forces from r²SCAN", "program": "The DFT code, phono3py 4.13 and FourPhonon 1.3, with our own scripts for the force constants", "known_error": "In our test of r²SCAN near 300 K on 44 crystals that are bonded in three dimensions, it lay typically 13% above single crystals' measured values and 50% above polycrystals', and one in ten was off by a factor of 2. None of those was a metal or a magnet, or held hydrogen."}, "notes": ["The conductivity is a mean over directions, for the perfect lattice as it is at 0 K, whether or not that survives to this temperature.", "The force constants were fitted to the forces in 244 randomly displaced supercells, without the long-range forces of Born charges, which need a gap.", "In r²SCAN the crystal has no gap, or one of under 0.1 eV. Heat that electrons carry, which is most of a good metal's, is left out, and so is their scattering of phonons. In our test, InAs, InSb and black phosphorus, whose calculated gaps are under 0.1 eV, came within 13% of their measured conductivities. Cu, TiC and θ-TaN came within 15% of the lattice's part in published calculations that have that scattering, but W was 4 times as high. Al was about 2 to 3.5 times as high as published even without it. TiN, HfN, TaC and NbC, which were checked for their high values, were 4 to 9 times as high as published lattice parts.", "The strongest bonds set the cubic forces' share, which says little of a loosely held atom.", "The carriers' medians are weighted by the heat that each mode carries, and that of the free path needn't be the product of the other two. These medians follow whichever modes still carry the heat, so more scattering can raise them.", "The carriers' speed along a direction is only its part that way, and the figures that name no direction are of the mean.", "Branches are counted from the lowest at each wavevector.", "The phonons' mesh has 1,785 wavevectors, and a listed mode's share of the heat is that of all its equivalent wavevectors together. The modes nearest Γ also stand for the longer waves that the mesh misses, so their shares, and those of the lowest frequencies, depend on the mesh.", "Tunnelling between branches is in the conductivity, and is left out of the shares of the heat and of the medians.", "An element's sites are numbered in the order in which the structure lists them.", "The heat capacity and the diffusivity too are the vibrations' alone.", "The supercells' electrons are smeared by 0.2 eV, which weakens any anomaly that comes from the Fermi surface.", "Wavevectors q are in the reciprocal axes of the conventional cell."], "caution": "The crystal's structure or ground state is in some doubt; see the notes after the results.", "values": {"conductivity_W_per_m_K": 3.4, "conductivity_by_axis_W_per_m_K": {"a": 2.3, "b": 5.8, "c": 2.1}, "principal_conductivities_W_per_m_K": [1.9, 2.4, 5.8], "isotopically_pure_conductivity_W_per_m_K": 3.4, "conductivity_in_100_nm_grains_W_per_m_K": 2.4, "conductivity_by_axis_within_one_100_nm_grain_W_per_m_K": {"a": 1.6, "b": 4.4, "c": 1.3}, "frequency_below_which_heat_is_carried_in_100_nm_grains_cm-1": {"50%": 73, "90%": 166}, "percent_of_heat_by_the_lowest_three_branches_in_100_nm_grains": 59, "lattice_thermal_diffusivity_mm2_per_s": 2.0, "isochoric_heat_capacity_MJ_per_m3_K": 1.71, "heat_carriers": {"median_free_path_nm": 17, "median_speed_km_per_s": 2.2, "median_lifetime_ps": 7.1, "percent_of_heat_capacity_that_carries_half_the_heat": 1.6}, "heat_carriers_along_the_best_direction": {"median_speed_km_per_s": 1.8, "median_lifetime_ps": 5.3, "percent_of_heat_capacity_that_carries_half_the_heat": 2.1}, "heat_carriers_along_the_worst_direction": {"median_speed_km_per_s": 1.5, "median_lifetime_ps": 12, "percent_of_heat_capacity_that_carries_half_the_heat": 0.39}, "frequency_below_which_heat_is_carried_cm-1": {"50%": 56, "90%": 147}, "percent_of_heat_by_frequency_cm-1": {"0 to 20": 10, "20 to 40": 26, "40 to 60": 17, "60 to 80": 14, "80 to 100": 13, "100 to 120": 7, "120 to 140": 2, "140 to 160": 2, "160 to 180": 3, "180 to 200": 3, "over 200": 3}, "percent_of_heat_by_branch": {"1": 20, "2": 20, "3": 29, "4": 7, "5": 7, "6": 4, "7 to 18": 13}, "modes_that_carry_the_most_heat": [{"branch": 3, "at": "q = (0, 1/17, 0)", "equivalent_wavevectors": 2, "frequency_cm-1": 27, "speed_km_per_s": 5.1, "lifetime_ps": 72, "percent_of_heat": 3.6}, {"branch": 3, "at": "q = (1/15, 0, 0)", "equivalent_wavevectors": 2, "frequency_cm-1": 21, "speed_km_per_s": 4.2, "lifetime_ps": 74, "percent_of_heat": 2.3}, {"branch": 3, "at": "q = (0, 0, 1/7)", "equivalent_wavevectors": 2, "frequency_cm-1": 23, "speed_km_per_s": 3.9, "lifetime_ps": 70, "percent_of_heat": 2.2}, {"branch": 3, "at": "q = (0, 1/17, 1/7)", "equivalent_wavevectors": 4, "frequency_cm-1": 37, "speed_km_per_s": 4.6, "lifetime_ps": 26, "percent_of_heat": 1.8}, {"branch": 3, "at": "q = (1/15, 1/17, 0)", "equivalent_wavevectors": 4, "frequency_cm-1": 36, "speed_km_per_s": 4.8, "lifetime_ps": 22, "percent_of_heat": 1.7}, {"branch": 1, "at": "q = (1/15, 0, −1/7)", "equivalent_wavevectors": 2, "frequency_cm-1": 17, "speed_km_per_s": 2.3, "lifetime_ps": 160, "percent_of_heat": 1.6}, {"branch": 1, "at": "q = (0, 1/17, 1/7)", "equivalent_wavevectors": 4, "frequency_cm-1": 19, "speed_km_per_s": 2.4, "lifetime_ps": 73, "percent_of_heat": 1.5}, {"branch": 1, "at": "q = (1/15, 1/17, 0)", "equivalent_wavevectors": 4, "frequency_cm-1": 18, "speed_km_per_s": 2.6, "lifetime_ps": 55, "percent_of_heat": 1.2}], "heat_capacity_weighted_anharmonic_linewidth_percent_of_frequency": 1.8, "cubic_forces_at_classical_thermal_displacements_percent_of_harmonic": 22, "four_phonon_percent_of_heat_carrying_phonons_scattering": 5, "tunnelling_percent_of_conductivity": 3}, "structure": {"cell": {"a": 4.428, "b": 3.755, "c": 8.433, "beta": 98.64}, "sites": [["Ca", "2e", 0.1166, 0.25, 0.2231], ["As", "2e", 0.4288, 0.25, 0.9008], ["As", "2e", 0.6765, 0.25, 0.4806]], "relaxed_in": "r²SCAN", "starting_structure": "a calculated one from the Alexandria database"}, "ground_state": {"method": "r²SCAN", "program": "dft", "energy_above_hull_meV_per_atom": 19, "magnetic_order": "none"}, "notes_on_the_results": {"notes": ["The direction of the lowest principal value lies 24° from the normal to a and b.", "The conductivity would be 6% higher without four-phonon scattering, and 1% lower in the relaxation-time approximation.", "Our own correction for the longest sound waves, which phono3py's mesh samples poorly, gives 11% of the conductivity.", "The grains' walls are taken to scatter every phonon. The conductivity in grains includes 0.11 W/(m K) of tunnelling, which was calculated again with the walls' scattering added to the modes' widths. The values by axis within one grain include tunnelling.", "Tunnelling isn't calculated again for the mean values without four-phonon scattering and with one isotope of each element, but is held at 0.11 W/(m K).", "By the fitted force constants, the lowest optical mode at Γ is 74 cm⁻¹, moving the atoms mostly along b, with 95% of its kinetic energy on As (59% on As2 and 37% on As1); and the lowest mode of the waves that double the cell, at q = (0, 0, 1/2), is 38 cm⁻¹, moving the atoms mostly along a, with 81% of its kinetic energy on As (65% on As2 and 16% on As1) and 19% on Ca. Under 40 cm⁻¹ the fit can be off by tens of cm⁻¹, and can hide a weak instability. A mode can be low because its atoms are heavy, so these shares needn't show which atom is held most loosely.", "A separate calculation of its harmonic spectrum, by frozen waves, found no imaginary mode at its own wavevectors.", "The remaining notes are on the crystal's structure and ground state.", "Learned potentials relaxed some other structures of this formula and put them higher, and DFT didn't calculate them, so one may still be lower.", "The ground state's bands, in r²SCAN, touch or overlap only slightly, and that functional can close a real gap."]}, "run_times": {"this_property": ["Drawing of randomly displaced supercells: 2 s on 4 vCPUs (AMD EPYC).", "r²SCAN single point, 248 runs: from 5 s (18 atoms, 45 k-points) to 43 s (30 atoms, 4×4×4 k-mesh) on 16 vCPUs (AMD EPYC), summing to 68 min.", "phono3py and FourPhonon, phonon Boltzmann transport with three-phonon scattering and randomly sampled four-phonon processes, after a fit of force constants to given forces (6 atoms, 1,785 three-phonon q-points): 4.5 min on 16 vCPUs (Intel Xeon).", "Together these used 19 vCPU-hours."]}}